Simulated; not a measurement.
{"formula": "Ba2CaTe3", "space_group": "P-3m1", "property": "surface energy and band edges", "of": {"face": "(1 0 -1 0)", "termination": "Te (out of BaTe), with Ba (out of BaTe) at 1.38 Å and CaTe at 2.77 Å beneath it as cut"}, "method": {"name": "r²SCAN+rVV10 on a slab, with HSE06 for the band edges that are marked so", "program": "dft", "known_error": "In our tests on ten faces, ionisation energies were on average 0.4 eV off in HSE06 and 0.8 in r²SCAN, and up to 1.1 and 1.7 too low (MgO), and seven faces' affinities 0.3 and 0.4 eV off on average, and up to 0.9 and 1.2; the surface energy is untested."}, "notes": ["The band edges are the crystal's own, and leave out the face's states in the gap.", "The cut isn't flat, but goes round some atoms.", "The cut breaks 7.1 Ba–Te (3.47 Å) and 7.1 Ca–Te (3.26 Å) bonds per nm², for the two new faces together.", "The slab is bare and stoichiometric. A learned potential (PET-OMat) chose its cut and starting positions, from which r²SCAN+rVV10 relaxed it, with its middle held. A reconstruction may have been missed.", "The remaining notes are on the crystal's structure and ground state.", "The gap in r²SCAN+rVV10 is typically 20 to 30% too narrow, by our tests.", "With spin–orbit coupling a gap in r²SCAN+rVV10 is usually too narrow, so it needn't be nearer the real one than the gap without."], "structure": {"cell": {"a": 4.797, "c": 11.804}, "sites": [["Ba", "2d", "1/3", "2/3", 0.3227], ["Ca", "1a", 0, 0, 0], ["Te", "1b", 0, 0, 0.5], ["Te", "2d", "1/3", "2/3", 0.8551]], "relaxed_in": "r²SCAN+rVV10", "starting_structure": "a calculated one from the Open Quantum Materials Database", "slab": {"atoms": 36, "thickness_A": 24.9, "surface_cell": {"a": 4.8, "b": 11.8, "gamma": 90.0}}}, "values": {"surface_energy_J_per_m2": 0.77, "ionisation_energy_eV": 5.84, "electron_affinity_eV": 4.05, "ionisation_energy_hse06_eV": 6.08, "electron_affinity_hse06_eV": 3.9, "gap_at_face_eV": 0.8, "filled_surface_states_above_valence_top_eV": 0.99, "tensile_surface_stress_averaged_over_directions_N_per_m": -0.4, "outer_atoms_move_out_from_slab_middle_A": {"Te": -0.46}}, "ground_state": {"method": "r²SCAN+rVV10", "program": "dft", "energy_above_hull_meV_per_atom": 24, "magnetic_order": "none"}, "notes_on_the_results": {"notes": ["The values leave out spin–orbit coupling, which takes the crystal's gap from 1.79 to 1.55 eV, and can move both band edges.", "Another cut of this face gives 0.81 J/m²."]}, "run_times": {"this_property": ["The learned potential PET-OMat, first guess at the structure, which DFT may not use (6 atoms): 11 s on 4 vCPUs (AMD EPYC).", "The learned potential PET-OMat, screening and relaxations of candidate slabs, 3 runs (at most 128 atoms): from 41 s (1 face) to 2.3 min (13 faces) on 16 vCPUs, summing to 3.8 min.", "r²SCAN+rVV10 relaxation in a fixed cell, 10 runs (cell with vacuum): from 25 s (24 atoms, 8 k-points, 4 steps) to 2.2 min (72 atoms, 4 k-points, 5 steps) on 16 vCPUs (Intel Xeon), summing to 12 min.", "r²SCAN+rVV10 single point, 13 runs (cell with vacuum): from 19 s (24 atoms, 10 k-points) to 3.0 min (72 atoms, 6 k-points) on 16 vCPUs (Intel Xeon), summing to 11 min.", "r²SCAN+rVV10 single point, 6 runs: from 7 s (6 atoms, 60 k-points) to 38 s (24 atoms, 6 k-points, cell with vacuum) on 4 vCPUs (Intel Xeon), summing to 2.0 min.", "r²SCAN+rVV10 single point with band energies, 5 runs (cell with vacuum): from 74 s (36 atoms, 10 k-points, bands at 18 k-points) to 6.3 min (72 atoms, 6 k-points, bands at 14 k-points) on 16 vCPUs (Intel Xeon), summing to 16 min.", "r²SCAN+rVV10 single point with band energies, 2 runs (6 atoms, bands at 1 k-point): 7 s (36 k-points) and 8 s (50 k-points) on 4 vCPUs (Intel Xeon).", "HSE06 single point with band energies (6 atoms, 50 k-points, bands at 1 k-point): 18 s on 16 vCPUs (AMD EPYC).", "HSE06 single point, 5 runs (cell with vacuum): from 63 s (30 atoms, 3 k-points) to 4.0 min (48 atoms, 2 k-points) on 16 vCPUs (Intel Xeon), summing to 12 min.", "Together these used 15 vCPU-hours.", "These runs were for 5 cuts of its faces together."]}}